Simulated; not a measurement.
{"formula": "Cs3Sm2BiTe6", "space_group": "C2/m", "property": "band gap", "method": {"name": "HSE06, without phonons or spin–orbit coupling, but for the values that name the coupling", "program": "Our DFT code (and our DFT code for the ground state's spin–orbit coupling)", "known_error": "In our tests on 56 compounds of Tl, Pb or Bi, HSE06 without spin–orbit coupling missed the measured gap by 0.5 eV on average, and was usually too wide."}, "notes": ["HSE06's band edges were sought on its k-mesh, at points where the ground state's bands lie at or near their edges, and where its own levels pointed to a narrower gap. So a place that symmetry doesn't fix is usually taken from those bands, and is only rough.", "Real 4f levels can lie within the gap, and absorb light below it.", "In our tests on 16 gaps under 4 eV, HSE06 with the coupling was 0.2 eV narrower than measured on average, and it can be 1 eV narrower in an ionic crystal.", "Coordinates of k are in the reciprocal axes of the conventional cell.", "The remaining notes are on the crystal's structure and ground state.", "Sm is calculated as trivalent, with its 4f electrons held in the core, so their moment and levels are left out. Its PAW file is pslibrary's, regenerated with an added f projector that was set by agreement with VASP.", "Sm's empty 4f level may really lie below the conduction band, and narrow the gap."], "structure": {"cell": {"a": 7.942, "b": 13.757, "c": 9.24, "beta": 106.65}, "sites": [["Cs", "2a", 0, 0, 0], ["Cs", "4g", 0, 0.333, 0], ["Sm", "4h", 0, 0.1667, 0.5], ["Bi", "2d", 0, 0.5, 0.5], ["Te", "4i", 0.2311, 0, 0.6946], ["Te", "8j", 0.2317, 0.3331, 0.6943]], "relaxed_in": "r²SCAN+rVV10", "starting_structure": "a calculated one from the Alexandria database"}, "values": {"band_gap_eV": 2.49, "gap_type": "indirect", "valence_top_at": "near k = (0.01, 0.21, −0.03)", "conduction_bottom_at": "zone-boundary point k = (0, 1, 0)", "least_direct_gap_eV": 2.79, "least_direct_gap_at": "zone-boundary point k = (0.5, 0.5, −0.5)", "band_gap_with_spin_orbit_eV": 1.94, "least_direct_gap_with_spin_orbit_eV": 2.02}, "ground_state": {"method": "r²SCAN+rVV10", "program": "Our DFT code, and our DFT code for spin–orbit coupling", "energy_above_hull_meV_per_atom": 5, "band_gap_eV": 2.09, "band_gap_with_spin_orbit_eV": 1.54, "magnetic_order_without_4f_moments": "none"}, "notes_on_the_results": {"notes": ["The gap with spin–orbit coupling is HSE06's, less the 0.55 eV that the coupling takes from the gap in r²SCAN+rVV10 on this structure. That is only an estimate. The least direct gap with it is estimated in the same way. HSE06 itself wasn't run with the coupling, which the build that ran it can't add with 4f electrons in the core.", "The remaining notes are on the crystal's structure and ground state.", "The earlier builds can't add it with PAW files that hold 4f electrons in the core. The two runs' gaps are 1.54 eV with the coupling and 2.09 eV without it, and the gap that is given adds that change to the ground state's own."]}, "run_times": {"this_property": ["Our DFT code, HSE06 single point with band energies (12 atoms, 3×3×3 k-mesh, bands at 7 k-points): 5.4 min on 16 vCPUs (Intel Xeon)."]}}